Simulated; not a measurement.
{"formula": "PbCu2SiS4", "space_group": "P3_221", "property": "band gap", "method": {"name": "HSE06, without phonons or spin–orbit coupling, but for the values that name the coupling", "program": "dft", "known_error": "In our tests on 56 compounds of Tl, Pb or Bi, HSE06 without spin–orbit coupling missed the measured gap by 0.5 eV on average, and was usually too wide."}, "notes": ["HSE06's band edges were sought on its k-mesh, at points where the ground state's bands lie at or near their edges, and where its own levels pointed to a narrower gap. So a place that symmetry doesn't fix is usually taken from those bands, and is only rough.", "The change that spin–orbit coupling makes to the gap is from HSE06 made self-consistent with it.", "In our tests on 16 gaps under 4 eV, HSE06 with the coupling was 0.2 eV narrower than measured on average, and it can be 1 eV narrower in an ionic crystal.", "Coordinates of k are in the reciprocal axes of the conventional cell."], "structure": {"cell": {"a": 6.056, "c": 15.127}, "sites": [["Pb", "3a", 0.4683, 0, "2/3"], ["Cu", "6c", 0.0873, 0.4298, 0.5776], ["Si", "3b", 0.2787, 0, "1/6"], ["S", "6c", 0.028, 0.5082, 0.9445], ["S", "6c", 0.0959, 0.7698, 0.5019]], "relaxed_in": "r²SCAN", "starting_structure": "a calculated one from the Materials Project"}, "values": {"band_gap_eV": 2.31, "gap_type": "indirect", "valence_top_at": "A", "conduction_bottom_at": "near k = (0.4, 0, 0.48)", "least_direct_gap_eV": 2.55, "least_direct_gap_at": "near k = (0.31, 0.3, 0.46)", "band_gap_with_spin_orbit_eV": 1.44, "least_direct_gap_with_spin_orbit_eV": 1.65}, "measured": ["Measured on Cu2PbSiS4 (α, trigonal): band gap 1.69 eV."], "ground_state": {"method": "r²SCAN", "program": "dft", "energy_above_hull_meV_per_atom": 17, "band_gap_eV": 1.56, "band_gap_with_spin_orbit_eV": 0.76, "magnetic_order": "none"}, "run_times": {"this_property": ["HSE06 single point with band energies, 2 runs (24 atoms): 57 s (9 k-points, bands at 5 k-points) and 2.4 min (36 k-points, bands at 7 k-points) on 16 vCPUs (AMD EPYC).", "HSE06+SOC single point with band energies (24 atoms, 9 k-points, bands at 5 k-points): 5.9 min on 32 vCPUs (AMD EPYC).", "Together these used 4.0 vCPU-hours."]}}